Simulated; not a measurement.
{"formula": "Y3Sc3NiTe2", "space_group": "P-62m", "property": "a calculation that gave no result", "of": {"calculation": "magnetocrystalline anisotropy", "settings": {"functional": "r2SCAN", "self-consistent": false}}, "method": {"name": "magnetocrystalline anisotropy, for the crystal as relaxed in r²SCAN", "program": "dft"}, "caution": "The crystal's structure or ground state is in some doubt; see the notes after the results.", "structure": {"cell": {"a": 7.972, "c": 3.969}, "sites": [["Y", "3f", 0.3905, 0, 0], ["Sc", "3g", 0.7726, 0, 0.5], ["Ni", "1a", 0, 0, 0], ["Te", "2d", "1/3", "2/3", 0.5]], "relaxed_in": "r²SCAN", "starting_structure": "a calculated one from the Open Quantum Materials Database"}, "ground_state": {"method": "r²SCAN", "program": "dft", "energy_above_hull_meV_per_atom": 10, "magnetic_order": "ferromagnetic", "kind_of_order_is_decided_in_this_method": false}, "notes_on_the_results": {"notes": ["The anisotropy is not settled, since the spins' response to spin–orbit coupling could not be solved.", "The remaining notes are on the crystal's structure and ground state.", "The magnetic order is undecided, since the lowest states are too close to rank with confidence. DFT often gives a metal weak moments that the real one lacks, so this one's may not be real."]}, "run_times": {"this_calculation": ["r²SCAN single point with force-theorem magnetic anisotropy, stopped by an error (9 atoms, 250 k-points, spin-polarised): 68 s on 16 vCPUs (AMD EPYC)."]}}